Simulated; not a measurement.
{"formula": "BaAu2Al", "space_group": "P6_3/mmc", "property": "electric field gradients and quadrupole couplings", "method": {"name": "r²SCAN", "program": "dft", "known_error": "These runs use's own PAW data, which differ from the ground state's."}, "notes": ["The gradients are for atoms at rest. Vzz is the tensor's principal value of largest size. A coupling is the size of eQVzz/h, for the isotope's tabulated quadrupole moment Q (Stone, IAEA, INDC(NDS)-0833, 2021).", "Spin–orbit coupling is left out, which can move the gradients at and beside Au. In our tests it moved some heavy elements' by next to nothing, and Bi's in Bi₂Se₃ by over half."], "caution": "Some of these results are doubtful; see the notes after them.", "structure": {"cell": {"a": 4.525, "c": 11.619}, "sites": [["Ba", "2c", "1/3", "2/3", 0.25], ["Au", "4f", "1/3", "2/3", 0.549], ["Al", "2a", 0, 0, 0]], "relaxed_in": "r²SCAN", "starting_structure": "a calculated one from the Alexandria database"}, "values": {"sites": {"Ba": {"Vzz_1e21_V_per_m2": -14.9, "asymmetry": 0.0, "isotope": "137Ba", "quadrupole_coupling_size_MHz": 84.8, "highest_NQR_line_MHz": 42.4}, "Au": {"Vzz_1e21_V_per_m2": 26.7, "asymmetry": 0.0, "Vzz_axis": "along c", "isotope": "197Au", "quadrupole_coupling_size_MHz": 354, "highest_NQR_line_MHz": 177}, "Al": {"Vzz_1e21_V_per_m2": 2.9, "asymmetry": 0.0, "isotope": "27Al", "quadrupole_coupling_size_MHz": 10.3, "highest_NQR_line_MHz": 3.09}}}, "ground_state": {"method": "r²SCAN", "program": "dft", "energy_above_hull_meV_per_atom": 62, "magnetic_order": "none"}, "notes_on_the_results": {"notes": ["By Löwdin's projections in the DFT code, Au's d orbitals hold 9.64 electrons, and dxy + dx²−y² − (dxz + dyz)/2 − dz² is −0.06, with z along the axis of Vzz. These counts move charge from anions to cations, so they compare only between sites with like neighbours, and to about 0.03 electron. A positive imbalance makes Vzz more positive, but uneven p orbitals, which aren't counted, often outweigh it.", "The gradient at Au is less sure than the known error says. Those of linear gold(I) were 11 to 38% too small, and those of square-planar gold(III) up to 1.9 mm/s off, most of all where the measured one is near zero.", "At Ba and Al, a coarser mesh of k-points may change the gradient by up to a quarter, or by 0.04 × 10²¹ V/m² where it is small.", "The remaining notes are on the crystal's structure and ground state.", "Another structure of this formula, one built by analogy with a form of BaAu₂Cd, in space group Pnma, lies 59 meV per atom below the crystal."]}, "run_times": {"this_property": ["r²SCAN single point with electric field gradients (8 atoms, 2,268 k-points): 36 s on 4 vCPUs (Intel Xeon).", "r²SCAN single point with electric field gradients on a coarser k-mesh as a check (8 atoms, 1,176 k-points): 20 s on 4 vCPUs (Intel Xeon).", "r²SCAN single point (8 atoms, 605 k-points): 31 s on 4 vCPUs (Intel Xeon).", "Together these used 5.8 vCPU-minutes."]}}